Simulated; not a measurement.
{"formula": "NdNi4Cd", "space_group": "F-43m", "property": "magnetic moments under pressure", "method": {"name": "r²SCAN, from cells of slightly less and more volume with the shape and atoms relaxed, at 0 K", "program": "our DFT code", "known_error": "In our tests of r²SCAN on three strongly magnetic metals, the net moment's fall with pressure was within 12% of the measured one in two of them, but three times too small in YFe₂, and in 29 crystals whose d ln m/d ln V was 1 or more, another meta-GGA found no magnetic order in half, and typically differed by a factor of two in the rest; none of those tests used our PAW files with 4f in the core."}, "notes": ["The remaining notes are on the crystal's structure and ground state.", "Nd is calculated as trivalent, with its 4f electrons held in the core, so their moment and levels are left out. Its PAW file is pslibrary's, regenerated with an added f projector that was set by agreement with VASP."], "caution": "The crystal's structure or ground state is in some doubt; see the notes after the results.", "values": {"log_moment_slope_with_log_volume": 2.22, "hydrostatic_bulk_modulus_GPa": 136}, "structure": {"cell": {"a": 7.064}, "sites": [["Nd", "4a", 0, 0, 0], ["Ni", "16e", 0.6233, 0.6233, 0.6233], ["Cd", "4c", 0.25, 0.25, 0.25]], "relaxed_in": "r²SCAN", "starting_structure": "a calculated one from the Materials Project"}, "ground_state": {"method": "r²SCAN", "program": "our DFT code", "energy_above_hull_meV_per_atom": 2, "magnetic_order_without_4f_moments": "ferromagnetic"}, "notes_on_the_results": {"notes": ["With 2% less and more volume (steps of 0.02 in ln V), and the shape and atoms relaxed, in the same magnetic order, the pressure changes by +2.84 and −2.59 GPa, which is a bulk modulus of 136 GPa.", "The integral of the spin density's size, which is 0.21 μB per atom, changes by −4.58% when squeezed and by +4.28% when stretched, so d ln m/d ln V is 2.22. The net moment changes by −0.022 and +0.019 μB per formula unit.", "The remaining notes are on the crystal's structure and ground state.", "DFT often gives a metal weak moments, outside its 4f shells, that the real one lacks, so this one's may not be real. In the real crystal, ordered 4f spins can induce such weak moments, and set their order."]}, "run_times": {"this_property": ["Our DFT code, r²SCAN relaxation in a fixed cell, 3 runs (6 atoms, 1,024 k-points, spin-polarised): from 12 s (2 steps) to 18 s (3 steps) on 16 vCPUs (AMD EPYC), summing to 47 s."]}}